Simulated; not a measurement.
{"formula": "Zr3Al", "space_group": "Pm-3m", "property": "relaxed structure and ground state", "method": {"name": "PBE+D3", "program": "dft", "in_general": "The crystal is relaxed with density functional theory in a plane-wave PAW code, using PBE+D3, with spin. That is PBE, a GGA functional, with the D3(BJ) correction for dispersion forces. DFT starts from a learned potential's guess (PET-MAD or PET-OMat) where that lies near the starting structure, and from the starting structure too where the guess goes far. A few collinear magnetic orders are tried wherever a moment survives, and the relaxation keeps the starting symmetry unless such an order lowers it. All this is at 0 K, for perfectly ordered crystals, without zero-point energy, spin–orbit coupling or a Hubbard U."}, "structure": {"cell": {"a": 4.322}, "sites": [["Zr", "3c", 0, 0.5, 0.5], ["Al", "1a", 0, 0, 0]], "relaxed_in": "PBE+D3", "starting_structure": "a calculated one from the Materials Project", "before_relaxation": {"space_group": "Pm-3m", "cell": {"a": 4.377}, "sites": [["Zr", "3c", 0, 0.5, 0.5], ["Al", "1a", 0, 0, 0]]}}, "values": {"volume_Å3_per_atom": 20.19, "density_g_per_cm3": 6.18, "formation_energy_eV_per_atom": -0.318, "band_gap_eV": 0.0, "magnetic_order": "none"}, "notes_on_the_results": {"notes": ["Relaxed Zr₃Al: space group Pm-3m, 4 atoms in the primitive cell, 20.19 Å³ per atom, 6.18 g/cm³", "Neighbours: Zr has 8 Zr at 3.06 Å and 4 Al at 3.06 Å [cuboctahedron]. Al has 12 Zr at 3.06 Å [cuboctahedron].", "Formation energy: −0.318 eV per atom, from hcp Zr (space group P6_3/mmc) and fcc Al (space group Fm-3m).", "Magnetism: no moments. No lower state came from starting with parallel spins.", "Band gap (PBE+D3): none, so it is a metal. The density of states at the Fermi level, averaged over about 0.1 eV, is 0.66 per eV per atom."]}, "run_times": {"this_calculation": ["PBE+D3 single point, 4 runs (4 atoms): from 3 s (108 k-points, spin-polarised) to 6 s (500 k-points, spin-polarised, light settings) on 4 vCPUs (AMD EPYC), summing to 18 s.", "PBE+D3 relaxation, 2 runs (4 atoms): 4 s (500 k-points, 5 steps) and 13 s (2,916 k-points, 4 steps) on 4 vCPUs (AMD EPYC).", "PBE+D3 single point with band energies (4 atoms, 9×9×9 k-mesh, bands at 118 k-points): 8 s on 4 vCPUs (AMD EPYC).", "s-dftd3, D3 dispersion energies at several volumes (4 atoms): 2 s on 4 vCPUs (AMD EPYC).", "Together these used 3.0 vCPU-minutes."]}}